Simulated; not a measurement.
{"formula": "C4H10CaN2O10", "space_group": "C2/c", "property": "electric field gradients and quadrupole couplings", "method": {"name": "r²SCAN+rVV10", "program": "dft", "known_error": "In our tests on 74 crystals, 83 quadrupole couplings of various elements lay typically 10% from the measured ones, and within 25% four times in five, though small ones can be far off."}, "notes": ["The gradients are for atoms at rest. Vzz is the tensor's principal value of largest size. A coupling is the size of eQVzz/h, for the isotope's tabulated quadrupole moment Q (Stone, IAEA, INDC(NDS)-0833, 2021). A site's number counts its element's sites in the structure's order.", "Our tests had no ²H, and no ¹⁴N in a molecule. Where water or a CH₃, NH₃ or NH₄ group turns, a measured coupling is an average, and can be far smaller.", "The remaining notes are on the crystal's structure and ground state.", "The gap in r²SCAN+rVV10 is typically 20 to 30% too narrow, by our tests."], "caution": "Some of these results are doubtful; see the notes after them.", "structure": {"cell": {"a": 12.095, "b": 8.066, "c": 10.268, "beta": 102.83}, "sites": [["Ca", "4e", 0, 0.1872, 0.25], ["C", "8f", 0.033, 0.4206, 0.5236], ["C", "8f", 0.1501, 0.4214, 0.4933], ["O", "8f", 0.0288, 0.2833, 0.0446], ["O", "8f", 0.0785, 0.0582, 0.878], ["O", "8f", 0.1374, 0.3851, 0.3539], ["O", "8f", 0.164, -0.0032, 0.2195], ["O", "8f", 0.1882, 0.2437, 0.818], ["N", "8f", 0.1451, 0.1059, 0.8047], ["H", "8f", 0.0416, 0.4082, 0.6317], ["H", "8f", 0.0529, 0.2072, -0.0188], ["H", "8f", 0.1883, 0.4564, 0.0148], ["H", "8f", 0.2034, 0.3278, 0.5541], ["H", "8f", 0.205, 0.4246, 0.326]], "relaxed_in": "r²SCAN+rVV10", "starting_structure": "a measured one from the Crystallography Open Database"}, "values": {"sites": {"Ca": {"Vzz_1e21_V_per_m2": 1.85, "asymmetry": 0.85, "isotope": "43Ca", "quadrupole_coupling_size_MHz": 1.82, "highest_NQR_line_MHz": 0.36}, "C1": {"Vzz_1e21_V_per_m2": 3.93, "asymmetry": 0.17}, "C2": {"Vzz_1e21_V_per_m2": 4.31, "asymmetry": 0.2}, "O1": {"Vzz_1e21_V_per_m2": -15.6, "asymmetry": 1.0, "isotope": "17O", "quadrupole_coupling_size_MHz": 9.64, "highest_NQR_line_MHz": 2.55}, "O2": {"Vzz_1e21_V_per_m2": 21.9, "asymmetry": 0.54, "isotope": "17O", "quadrupole_coupling_size_MHz": 13.6, "highest_NQR_line_MHz": 3.87}, "O3": {"Vzz_1e21_V_per_m2": -16.6, "asymmetry": 0.86, "isotope": "17O", "quadrupole_coupling_size_MHz": 10.3, "highest_NQR_line_MHz": 2.78}, "O4": {"Vzz_1e21_V_per_m2": 21.4, "asymmetry": 0.67, "isotope": "17O", "quadrupole_coupling_size_MHz": 13.3, "highest_NQR_line_MHz": 3.7}, "O5": {"Vzz_1e21_V_per_m2": -21.1, "asymmetry": 0.89, "isotope": "17O", "quadrupole_coupling_size_MHz": 13.1, "highest_NQR_line_MHz": 3.52}, "N": {"Vzz_1e21_V_per_m2": 0.57, "asymmetry": 0.12, "Vzz_axis": "at 77° to its shortest bond (to O)", "isotope": "14N", "quadrupole_coupling_size_MHz": 0.284, "highest_NQR_line_MHz": 0.221}, "H1": {"Vzz_1e21_V_per_m2": 2.58, "asymmetry": 0.07, "isotope": "2H", "quadrupole_coupling_size_MHz": 0.179, "highest_NQR_line_MHz": 0.137}, "H2": {"Vzz_1e21_V_per_m2": 3.12, "asymmetry": 0.18, "isotope": "2H", "quadrupole_coupling_size_MHz": 0.216, "highest_NQR_line_MHz": 0.171}, "H3": {"Vzz_1e21_V_per_m2": 2.67, "asymmetry": 0.06, "isotope": "2H", "quadrupole_coupling_size_MHz": 0.185, "highest_NQR_line_MHz": 0.141}, "H4": {"Vzz_1e21_V_per_m2": 2.64, "asymmetry": 0.07, "isotope": "2H", "quadrupole_coupling_size_MHz": 0.183, "highest_NQR_line_MHz": 0.14}, "H5": {"Vzz_1e21_V_per_m2": 3.48, "asymmetry": 0.16, "isotope": "2H", "quadrupole_coupling_size_MHz": 0.241, "highest_NQR_line_MHz": 0.19}}}, "ground_state": {"method": "r²SCAN+rVV10", "program": "dft", "energy_above_hull_meV_per_atom": 467, "magnetic_order": "none"}, "notes_on_the_results": {"notes": ["Among the atoms of N, Vzz lies along 2 different directions.", "By Löwdin's projections, N's p orbital along the axis of Vzz holds 0.99 electrons, and the two across it 1.07 each on average. These counts move charge from anions to cations, so they compare only between sites with like neighbours, and to about 0.03 electron. In our tests an imbalance of under 0.2 electron followed the gradient poorly.", "Where the asymmetry is near 1, Vzz's sign and axis say little.", "The remaining notes are on the crystal's structure and ground state.", "Its volume ends 8% smaller than in the measured structure from which it began. The calculation leaves out thermal and zero-point expansion."]}, "run_times": {"this_property": ["r²SCAN+rVV10 single point with electric field gradients (54 atoms, 75 k-points): 15 s on 16 vCPUs (AMD EPYC).", "r²SCAN+rVV10 single point (54 atoms, 75 k-points): 22 s on 16 vCPUs (AMD EPYC).", "Together these used 9.9 vCPU-minutes."]}}